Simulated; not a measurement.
{"material": "amorphous La₅₅Al₄₅ oxynitride with 27% N", "family": "amorphous high-κ oxides", "design": {"base": "Al", "second": "La", "second_percent": 55, "third": null, "third_percent": 0, "fourth": null, "fourth_percent": 0, "nitrogen": 27}, "nominal_atomic_percent": {"Al": 19.38, "La": 23.69, "N": 15.37, "O": 41.56}, "method": "One cell of this glass, which learned potentials quenched from the melt and DFT then relaxed. One cell's values scatter about the glass's. Springs kept the hot anions from pairing. So fast a quench leaves more disorder than a real glass has, and the composition may really crystallise or unmix. VASP then calculated the cells in r²SCAN+rVV10 at one k-point, without spin. A cell counts as relaxed if no force is over 0.15 eV/Å. A learned potential proposes how the ions follow a strain or a field, and directions in which it slides are pinned. That can leave one cell's modulus a fifth too high. The moduli are Voigt's averages, an upper bound. Neighbours are counted within 1.32 times the cation's usual distance to its three nearest anions, and their means are over the cations. The mean bond length averages each kind of bond's median. The formation energy is from the elements' crystals and molecules, whose runs had their own cutoff and k-meshes, with no correction. The electrons' responses are plain r²SCAN's. The spectrum is of independent electrons on a finer mesh, with the empty bands raised by HSE06's shift. Tauc's line is fitted where α is 30,000 to 200,000 per cm, and no gap is given where it ends well below the cells' lowest transitions. The index is at 633 nm, from ε∞ in a finite field, with that spectrum's dispersion.", "check_against_measurements": {"summary": "Against measurements on dense films and bulk glasses of oxides and oxynitrides, this method's mean error, and its root-mean-square error in a change, were: density 1% low and 5% (45 cases); Young's modulus 18% low and 21% (29 cases); index 1% high and 3% (34 cases); dielectric constant κ 3% low and 37% (76 cases); Tauc gap 13% low and 23% (31 cases, and 1 with no value). Over amorphous materials of all sorts, they were 1% high and 2% for 50 bond lengths, and 1% high and 13% for 53 coordination numbers. No formation energy or thermal conductivity was compared.", "properties": {"density": {"bar": "met", "least_change_taken_as_resolved": "12%"}, "Young's modulus": {"bar": "missed, with an error in a change of 21% (23% among films), against a bar of 11% and 64% for predicting no change", "least_change_taken_as_resolved": "26%"}, "refractive index": {"bar": "missed, with an error in a change of 4.1% among films, against a bar of 3.5% and 19% for predicting no change", "least_change_taken_as_resolved": "7%"}, "dielectric constant κ": {"bar": "missed, with an error in a change of 37% (45% among films), against a bar of 15% and 90% for predicting no change", "least_change_taken_as_resolved": "57%"}, "Tauc gap": {"bar": "missed, with an error in a change of 23%, against a bar of 9% and 39% for predicting no change", "least_change_taken_as_resolved": "26%"}, "mean bond length": {"bar": "missed, with an error in a change of 2.7% among films, against a bar of 2% and 22% for predicting no change", "least_change_taken_as_resolved": "4%"}, "mean coordination number": {"bar": "missed, with an error in a change of 13% (15% among films), against a bar of 10% and 69% for predicting no change", "least_change_taken_as_resolved": "17%"}}}, "known_limit": "In the comparison with measurements, five of nine films with much La or Zr had a calculated κ of 1.6 to 1.8 times the measured one, though two of LaLuO₃ had a third too little. So a rise in κ that comes from adding either may not be real.", "atoms_in_the_cell": {"Al": 20, "La": 24, "N": 16, "O": 42}, "density_g_per_cm3": 4.971, "youngs_modulus_gpa": 81.458, "mean_coordination": 4.932, "mean_bond_length_angstrom": 2.218, "formation_energy_ev_per_atom": -2.862, "bulk_modulus_gpa": 84.749, "shear_modulus_gpa": 30.399, "failures": [], "structure_from_the_learned_potential": {"cubic_cell_side_angstrom": 11.611, "positions_angstrom": {"Al": [[10.88, 0.609, 0.188], [4.024, 6.469, 8.324], [6.292, 6.744, 9.788], [8.686, 7.77, 8.532], [6.256, 11.41, 0.449], [9.613, 10.197, 4.016], [7.917, 3.533, 5.369], [0.758, 4.947, 0.75], [0.127, 1.577, 8.52], [7.159, 6.302, 7.091], [8.782, 8.396, 5.638], [9.875, 10.49, 7.37], [2.437, 7.548, 5.576], [2.09, 7.015, 2.569], [3.379, 4.212, 1.999], [11.082, 7.851, 7.028], [2.017, 4.108, 7.314], [6.94, 9.441, 3.263], [2.287, 4.636, 4.811], [1.084, 6.473, 9.346]], "La": [[5.878, 3.527, 11.489], [4.162, 9.939, 2.763], [4.617, 6.819, 0.884], [0.352, 9.271, 1.451], [6.979, 0.519, 5.725], [3.212, 1.528, 4.849], [0.933, 10.377, 5.255], [3.44, 0.723, 8.323], [6.905, 10.087, 8.794], [7.914, 1.411, 2.37], [0.097, 2.453, 2.524], [5.511, 3.614, 7.354], [0.178, 10.15, 9.583], [10.122, 6.527, 3.236], [3.44, 9.292, 10.52], [8.504, 9.201, 0.389], [2.908, 0.903, 0.661], [6.557, 5.936, 3.504], [4.631, 9.487, 6.296], [10.392, 1.405, 5.76], [2.406, 3.679, 10.262], [10.205, 4.841, 7.0], [8.649, 1.761, 9.229], [9.044, 5.421, 0.018]], "N": [[2.333, 5.61, 1.402], [7.18, 10.612, 1.824], [2.521, 5.419, 8.594], [7.511, 8.151, 6.971], [8.381, 11.528, 7.635], [10.11, 9.78, 5.732], [2.771, 8.452, 1.534], [7.199, 5.154, 5.686], [5.775, 5.851, 8.237], [5.885, 10.292, 4.557], [7.581, 8.087, 9.989], [5.054, 4.918, 2.118], [8.518, 8.651, 3.789], [1.678, 2.552, 8.285], [11.486, 11.543, 7.613], [10.146, 8.873, 8.344]], "O": [[7.73, 2.704, 6.989], [4.969, 1.413, 6.594], [9.928, 1.614, 1.252], [3.66, 3.064, 0.659], [3.66, 7.374, 6.836], [0.924, 4.569, 5.951], [2.455, 3.546, 3.43], [2.894, 11.274, 6.272], [6.523, 5.826, 11.263], [11.487, 6.448, 8.074], [10.96, 4.814, 1.777], [0.506, 7.56, 3.035], [2.271, 11.286, 10.154], [0.772, 1.288, 4.654], [10.068, 7.65, 1.039], [0.486, 5.446, 10.683], [11.145, 10.347, 3.204], [6.113, 1.488, 0.89], [4.611, 10.76, 0.343], [4.515, 7.289, 9.932], [8.279, 5.471, 2.119], [7.036, 2.468, 4.287], [9.998, 7.023, 5.823], [9.66, 3.504, 4.954], [7.344, 11.329, 10.656], [11.019, 1.169, 10.124], [8.928, 0.24, 4.164], [10.429, 2.616, 7.879], [4.598, 2.743, 9.453], [0.74, 0.384, 1.121], [2.97, 8.972, 4.667], [4.599, 10.238, 8.61], [1.007, 8.216, 6.303], [10.405, 10.512, 11.524], [8.601, 6.01, 8.28], [1.044, 3.152, 0.576], [2.553, 6.304, 4.297], [3.366, 3.915, 6.066], [5.866, 8.088, 2.549], [1.468, 8.141, 9.847], [8.134, 3.438, 10.76], [3.179, 0.433, 2.874]]}}, "structure_relaxed_by_dft": {"cubic_cell_side_angstrom": 11.68, "positions_angstrom": {"Al": [[10.967, 0.621, 0.183], [4.065, 6.517, 8.348], [6.332, 6.768, 9.823], [8.768, 7.789, 8.586], [6.279, 11.441, 0.467], [9.67, 10.244, 4.051], [7.974, 3.54, 5.396], [0.749, 5.003, 0.768], [0.123, 1.607, 8.573], [7.23, 6.324, 7.13], [8.866, 8.441, 5.684], [9.934, 10.545, 7.426], [2.443, 7.61, 5.618], [2.101, 7.055, 2.602], [3.378, 4.251, 2.03], [11.179, 7.886, 7.097], [2.043, 4.153, 7.385], [6.991, 9.475, 3.286], [2.313, 4.684, 4.861], [1.11, 6.524, 9.412]], "La": [[5.903, 3.515, 11.546], [4.194, 9.979, 2.782], [4.618, 6.847, 0.877], [0.359, 9.301, 1.453], [7.019, 0.507, 5.75], [3.192, 1.556, 4.882], [0.913, 10.441, 5.285], [3.458, 0.757, 8.382], [6.943, 10.086, 8.818], [7.963, 1.367, 2.385], [0.078, 2.495, 2.536], [5.552, 3.638, 7.382], [0.191, 10.231, 9.614], [10.147, 6.622, 3.206], [3.47, 9.364, 10.574], [8.566, 9.286, 0.342], [2.939, 0.92, 0.7], [6.588, 5.967, 3.526], [4.585, 9.611, 6.329], [10.445, 1.405, 5.8], [2.397, 3.712, 10.343], [10.299, 4.878, 7.009], [8.706, 1.77, 9.246], [9.058, 5.449, 11.675]], "N": [[2.328, 5.645, 1.441], [7.225, 10.652, 1.841], [2.555, 5.472, 8.669], [7.609, 8.173, 7.027], [8.416, 11.564, 7.695], [10.169, 9.857, 5.773], [2.786, 8.498, 1.553], [7.267, 5.173, 5.717], [5.819, 5.883, 8.257], [5.922, 10.312, 4.606], [7.655, 8.082, 10.052], [5.049, 4.984, 2.15], [8.57, 8.704, 3.837], [1.682, 2.584, 8.344], [11.531, 11.635, 7.662], [10.224, 8.92, 8.391]], "O": [[7.768, 2.684, 7.004], [5.002, 1.413, 6.626], [9.991, 1.588, 1.276], [3.677, 3.107, 0.678], [3.694, 7.427, 6.855], [0.954, 4.608, 6.013], [2.471, 3.586, 3.477], [2.865, 11.384, 6.316], [6.512, 5.817, 11.287], [11.577, 6.484, 8.139], [11.005, 4.864, 1.778], [0.504, 7.591, 3.044], [2.291, 11.345, 10.227], [0.742, 1.306, 4.651], [10.104, 7.719, 1.028], [0.518, 5.495, 10.758], [11.199, 10.365, 3.216], [6.162, 1.464, 0.88], [4.622, 10.813, 0.379], [4.572, 7.376, 9.936], [8.298, 5.526, 2.093], [7.118, 2.462, 4.3], [10.102, 7.08, 5.861], [9.727, 3.507, 5.005], [7.329, 11.292, 10.718], [11.084, 1.194, 10.185], [8.969, 0.213, 4.195], [10.489, 2.642, 7.922], [4.631, 2.76, 9.51], [0.764, 0.417, 1.121], [2.953, 9.046, 4.707], [4.623, 10.352, 8.654], [1.03, 8.294, 6.378], [10.504, 10.589, 11.576], [8.676, 6.023, 8.311], [1.063, 3.21, 0.602], [2.543, 6.36, 4.341], [3.393, 3.961, 6.126], [5.901, 8.129, 2.553], [1.481, 8.21, 9.903], [8.172, 3.433, 10.815], [3.244, 0.439, 2.92]]}}, "run_times": ["melt and quench on the learned potential PET-MAD-S 1.6 (with VASP's single points, to correct its pressure), 6 runs (100 to 102 atoms): 6,630 to 7,653 s each on 4 vCPUs (AMD EPYC).", "r²SCAN+rVV10 relaxation in VASP, 6 runs (100 to 102 atoms): 442 to 1,111 s each on 16 vCPUs (AMD EPYC, Intel Xeon).", "r²SCAN response to a field in VASP, 4 runs (100 to 102 atoms): 1,927 to 4,717 s each on 16 vCPUs (AMD EPYC, Intel Xeon).", "r²SCAN+rVV10 force constants in VASP, 4 runs (100 to 102 atoms): 806 to 1,756 s each on 16 vCPUs (AMD EPYC, Intel Xeon).", "r²SCAN+rVV10 elastic constants in VASP, 6 runs (100 to 102 atoms): 2,062 to 4,326 s each on 16 vCPUs (AMD EPYC).", "HSE06 levels in VASP, 4 runs (100 to 102 atoms): 271 to 478 s each on 16 vCPUs (AMD EPYC, Intel Xeon).", "r²SCAN optical spectrum in VASP, 4 runs (100 to 102 atoms): 1,029 to 1,583 s each on 16 vCPUs (AMD EPYC, Intel Xeon)."]}